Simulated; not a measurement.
{"formula": "C10H17NO3S", "space_group": "P-1", "property": "band gap", "method": {"name": "HSE06, without phonons or spin–orbit coupling, but for the values that name the coupling", "program": "dft", "known_error": "In our tests on crystals of molecules or rare-gas atoms, HSE06's gap was 2 to 4.6 eV narrower than our G₀W₀'s and 3.8 narrower than one measured band gap, though 0.3 above one edge of absorption."}, "notes": ["Coordinates of k are in the reciprocal axes of the conventional cell."], "structure": {"cell": {"a": 5.447, "b": 7.122, "c": 13.845, "alpha": 92.73, "beta": 93.61, "gamma": 93.65}, "sites": [["C", "2i", -0.0209, 0.2645, 0.0912], ["C", "2i", 0.0297, 0.2735, 0.2003], ["C", "2i", 0.2004, 0.6737, 0.7505], ["C", "2i", 0.2503, 0.1482, 0.5995], ["C", "2i", 0.2834, 0.7016, 0.3353], ["C", "2i", 0.3243, 0.2192, 0.4273], ["C", "2i", 0.3229, 0.1488, 0.6973], ["C", "2i", 0.36, 0.7014, 0.4331], ["C", "2i", 0.4063, 0.2234, 0.5326], ["C", "2i", 0.4423, 0.7765, 0.2702], ["H", "2i", 0.1025, 0.6076, 0.9319], ["H", "2i", 0.0895, 0.1375, 0.2231], ["H", "2i", 0.1482, 0.8556, 0.9328], ["H", "2i", 0.0675, 0.0895, 0.5744], ["H", "2i", 0.1002, 0.6457, 0.3098], ["H", "2i", 0.17, 0.6677, 0.6717], ["H", "2i", 0.1828, 0.3779, 0.2203], ["H", "2i", 0.1291, 0.2449, 0.4174], ["H", "2i", 0.1681, 0.2366, 0.9666], ["H", "2i", 0.1981, 0.0943, 0.7487], ["H", "2i", 0.2553, 0.5363, 0.7724], ["H", "2i", 0.2359, 0.6415, 0.4836], ["H", "2i", 0.3033, 0.133, 0.0609], ["H", "2i", 0.3546, 0.777, 0.7703], ["H", "2i", 0.3234, 0.3692, 0.0554], ["H", "2i", 0.3482, 0.0814, 0.3921], ["H", "2i", 0.4289, 0.3244, 0.3892], ["O", "2i", 0.0813, 0.7662, 0.1386], ["O", "2i", 0.4479, 0.6029, 0.1007], ["O", "2i", 0.4668, 0.9438, 0.1085], ["N", "2i", 0.2098, 0.2484, 0.0401], ["S", "2i", 0.3508, 0.7718, 0.1448]], "relaxed_in": "r²SCAN+rVV10", "starting_structure": "a measured one from the Crystallography Open Database"}, "values": {"band_gap_eV": 5.16, "gap_type": "direct", "valence_top_at": "zone-boundary point k = (0.5, 0, 0)", "conduction_bottom_at": "zone-boundary point k = (0.5, 0, 0)", "least_direct_gap_eV": 5.16, "band_gap_with_spin_orbit_eV": 5.16}, "ground_state": {"method": "r²SCAN+rVV10", "program": "dft", "energy_above_hull_meV_per_atom": 110, "band_gap_eV": 4.36, "magnetic_order": "none"}, "notes_on_the_results": {"notes": ["Spin–orbit coupling doesn't change the gap in r²SCAN on this structure, and so is taken not to change HSE06's.", "The remaining notes are on the crystal's structure and ground state.", "Its volume ends 7% smaller than in the measured structure from which it began. The calculation leaves out thermal and zero-point expansion."]}, "run_times": {"this_property": ["HSE06 single point with band energies (64 atoms, 12 k-points, bands at 8 k-points): 27 s on 16 vCPUs (AMD EPYC).", "r²SCAN single point, 2 runs (64 atoms): 8 s (24 k-points) and 24 s (80 k-points) on 16 vCPUs (AMD EPYC).", "r²SCAN single point with band energies, 2 runs (64 atoms, 24 k-points): 12 s (bands at 15 k-points) and 18 s (bands at 111 k-points) on 16 vCPUs (AMD EPYC).", "r²SCAN+SOC single point with band energies (64 atoms, 24 k-points, with a search for the band edges over many further k-points): 26 s on 16 vCPUs (AMD EPYC).", "Together these used 31 vCPU-minutes.", "Of these, the runs added for a study of the band edges with spin–orbit coupling (methods run: r²SCAN, r²SCAN+SOC) used 23 vCPU-minutes.", "A calculation may also rest on runs that weren't added for it."]}}